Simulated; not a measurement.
{"formula": "C10H8BrN", "space_group": "P2_1/c", "property": "spin–orbit splittings at the band edges", "method": {"name": "r²SCAN with spin–orbit coupling", "program": "dft", "known_error": "In our tests on 11 semiconductors with no atom heavier than tellurium, r²SCAN's split-off energies were typically 5% under the measured ones (in Carrier and Wei, arXiv:cond-mat/0403409), while its gaps are usually too narrow, and its spin splittings have had only one test against measurement (Sakano et al., arXiv:1205.3005)."}, "notes": ["The bands, and so the gap, were made self-consistent with spin–orbit coupling, with no atom moved.", "The crystal has an inversion, which with time reversal keeps every level twofold, so no band's spins are split.", "Coordinates of k are in the reciprocal axes of the conventional cell.", "The remaining notes are on the crystal's structure and ground state.", "In a crystal of molecules, the gap in r²SCAN+rVV10 was typically 35 to 45% narrower than by G₀W₀ in our tests."], "values": {"r²SCAN_gap_without_the_coupling_eV": 2.4, "r²SCAN_gap_with_the_coupling_eV": 2.4, "valence_top_at": "near k = (0.25, 0, 0.17)", "conduction_bottom_at": "zone-boundary point k = (0.5, 0, 0)", "valence_spin_splitting_meV": 0, "valence_spin_splitting_coefficient_α_eV_Å": 0, "conduction_spin_splitting_meV": 0, "conduction_spin_splitting_coefficient_α_eV_Å": 0}, "structure": {"cell": {"a": 13.425, "b": 4.067, "c": 16.889, "beta": 118.9}, "sites": [["C", "4e", 0.0524, 0.1809, 0.1593], ["C", "4e", 0.0907, 0.2128, 0.5997], ["C", "4e", 0.1148, 0.2461, 0.7493], ["C", "4e", 0.1891, 0.0328, 0.6311], ["C", "4e", 0.2156, 0.0576, 0.7831], ["C", "4e", 0.2561, 0.5609, 0.2231], ["C", "4e", 0.2764, 0.5108, 0.3766], ["C", "4e", 0.3579, 0.7566, 0.2623], ["C", "4e", 0.3759, 0.6864, 0.412], ["C", "4e", 0.416, 0.6938, 0.8552], ["H", "4e", 0.0251, 0.5372, 0.3666], ["H", "4e", 0.0434, 0.2269, 0.0285], ["H", "4e", 0.0884, 0.1642, 0.2968], ["H", "4e", 0.244, 0.0859, 0.9195], ["H", "4e", 0.3535, 0.5615, 0.6472], ["H", "4e", 0.4239, 0.7343, 0.4841], ["H", "4e", 0.462, 0.0757, 0.2458], ["H", "4e", 0.4933, 0.5478, 0.8828], ["N", "4e", 0.406, 0.6102, 0.7131], ["Br", "4e", 0.2275, 0.5658, 0.0374]], "relaxed_in": "r²SCAN+rVV10", "starting_structure": "a measured one from the Crystallography Open Database"}, "ground_state": {"method": "r²SCAN+rVV10", "program": "dft", "energy_above_hull_meV_per_atom": 238, "magnetic_order": "none"}, "notes_on_the_results": {"notes": ["Without the coupling, neither edge is a threefold level that lies clear of the other bands, so no split-off energy is given."]}, "run_times": {"this_property": ["r²SCAN single point, 2 runs (80 atoms): 14 s (18 k-points) and 33 s (56 k-points) on 16 vCPUs (Intel Xeon).", "r²SCAN single point with band energies, 3 runs (80 atoms, 18 k-points): from 20 s (bands at 19 k-points) to 30 s (bands at 39 k-points) on 16 vCPUs (Intel Xeon), summing to 73 s.", "r²SCAN+SOC single point with band energies (80 atoms, 18 k-points, with a search for the band edges over many further k-points): 60 s on 16 vCPUs (Intel Xeon).", "Together these used 48 vCPU-minutes."]}}